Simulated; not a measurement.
{"formula": "Ti3Zn", "space_group": "Pm-3n", "property": "optical response and colour of a metal", "method": {"name": "r²SCAN", "program": "dft", "known_error": "In our tests on 21 metals, its reflectance near 633 nm missed the measured one by 4 percentage points in the median, but by 19 to 28 in copper, TiN and AuAl₂, and in an earlier test by 38 in VN."}, "notes": ["The spectrum is that of independent particles, without local fields or spin–orbit coupling. The free electrons' damping isn't calculated, but taken as 0.1 eV. The transitions between bands are smeared by 0.1 eV, and their lifetimes, which would smooth peaks and dips, are left out.", "A reflectance is a flat surface's at normal incidence, and the colour is that of its mirror reflection in daylight. They and ε are means over polarisations. The film is free-standing and has that mean ε, and the sunlight is AM1.5G. The sphere is far smaller than the wavelength, and a value for a range is a mean over photon energy.", "These are the figures of the magnetic order that is given, and can change much with that order. The plasma energy and colour can be far off if the moments are false. Its magnetic order, with its orbitals, has less symmetry than the structure, and so adds to any difference between polarisations. Domains, or warmth, would average that part out.", "The lowest plasmon is taken as the first energy at which ε₁ rises through zero with an ε₂ under 2, or under 5 if that zero is sharp. The strongest peak of energy loss can lie far higher. Over 8 eV ε₁ often grazes zero, so the plasmon can be many eV wide, and another zero could have counted. Its energy hasn't been tested against measurement."], "caution": "The crystal's structure or ground state is in some doubt; see the notes after the results.", "values": {"unscreened_plasma_energy_of_free_electrons_eV": 2.45, "lowest_plasmon_eV": 16.51, "interband_onset_eV": null, "reflectance_percent": {"450 nm": 59, "550 nm": 64, "633 nm": 65, "650 nm": 65}, "permittivity_at_633_nm": {"ε1": -9.0, "ε2": 25}, "interband_ε2": {"0.5 eV": 90, "0.75 eV": 77, "1 eV": 58, "1.25 eV": 49, "1.5 eV": 37, "2 eV": 24, "3 eV": 10, "5 eV": 9.6}, "plasmonic_quality_−ε1/ε2_at_633_nm": 0.37, "colour_CIELAB": {"L*": 84, "a*": -1, "b*": 5, "C*": 5}, "sunlight_absorbed_by_an_opaque_piece_percent": 34, "daylight_through_a_10_nm_film_percent": 21, "width_of_hyperbolic_range_eV": null, "absorption_of_a_small_sphere_in_water_um2_per_um3": {"400 to 700 nm": 17, "700 to 1350 nm": 3.5}, "mean_interband_ε2_from_800_to_2500_nm": 61}, "structure": {"cell": {"a": 5.036}, "sites": [["Ti", "6c", 0.25, 0, 0.5], ["Zn", "2a", 0, 0, 0]], "relaxed_in": "r²SCAN", "starting_structure": "a calculated one from the Open Quantum Materials Database"}, "ground_state": {"method": "r²SCAN", "program": "dft", "energy_above_hull_meV_per_atom": 10, "magnetic_order": "antiferromagnetic", "kind_of_order_is_decided_in_this_method": false}, "notes_on_the_results": {"notes": ["The mean ε₁ first rises through zero at 0.30 eV, but with an ε₂ of 128 that is too damped to count as a plasmon. The lowest zero that is sharp, or has little loss, is the plasmon at 16.51 eV.", "The mean ε₂ of the transitions between bands is already over 1 at 0.3 eV, the lowest energy that is looked at, so no onset is given. A clear window, in which it stays under 1 just above the plasmon, is looked for only where the plasmon lies under 5 eV.", "The absorption of a small sphere of it in water has no strong, clear peak between 0.5 and 5 eV, but rises to 56 μm² per μm³ by 5 eV. The sphere's plasmon needs ε₁ near −3.5 and a small ε₂.", "From 0.67 eV to 1.05 eV, ε₁ is negative for one polarisation and positive for another. But to count as hyperbolic it has to be larger in size than ε₂ in both, and no such range is 0.05 eV wide. Within that stretch it comes nearest at 0.77 eV, where ε is −6.9 + 79i along a and 6.5 + 74i along b.", "The order of its spins splits polarisations that the structure makes alike, so its contrast between polarisations and any hyperbolic range may owe something to that order, and aren't given as values.", "The remaining notes are on the crystal's structure and ground state.", "The magnetic order is undecided, since the lowest states are too close to rank with confidence. DFT often gives a metal weak moments that the real one lacks, so this one's may not be real."]}, "run_times": {"this_property": ["r²SCAN single point with independent-particle optics (16 atoms, 432 k-points, 137 empty bands, k·p interpolation between the k-points, spin-polarised): 48 min on 16 vCPUs (AMD EPYC)."]}}